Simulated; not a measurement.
{"material": "amorphous Ga₀.₇Nb₀.₃O₁.₈ on Si", "family": "amorphous insulators on silicon, germanium and other cubic channels", "design": {"channel": "Si", "host": "Ga", "guest": "Nb", "share": 0.3, "nitrogen": 0}, "what": "one cell of amorphous Ga₀.₇Nb₀.₃O₁.₈", "formula": "Ga28Nb12O72", "method": "Quenched from the melt with the learned potential PET-MAD, which also gave the vibrations, and relaxed with its cell in r²SCAN (our DFT code). The gap with vibrations is from one snapshot, so its difference from the gap at rest is noisy. A gap is at Γ. It passes over one filled level for every 20 anions, and up to as many empty ones that are spread over fewer than ten atoms. The optical permittivity is from r²SCAN in VASP.", "check_against_measurements": {"summary": "This method failed its check, against internal photoemission from one group on 12 channels and photoemission from seven groups on silicon. Between channels, a change in the insulator's conduction edge over the channel's valence edge was 0.68 eV off (root mean square), where 0.5 was allowed and predicting no change gives 0.70. A change of insulator was 0.69 eV off for electrons, against 0.64, and 0.87 for holes, against 0.92. Without silica, both were about twice as far off as predicting no change. Against internal photoemission, the conduction edges of insulators other than silica lay 0.5 eV too low on silicon, on average, and 0.5 eV too high on germanium. Barriers for holes were 0.7 eV too high on average, and Al₂O₃'s and HfO₂'s on silicon 0.9 to 2.3 eV too high. Nine of the alloy channels weren't compared, SiGe among them. The channel's gap, which the barrier for electrons subtracts, is unchecked, as are the density, the permittivity and the bonds.", "properties": {}}, "caveats": ["By our own rule, a cell is partly crystallised if its cations' strongest Bragg peak is over half a perfect crystal's. Glassy ones have 0.15 to 0.4 of it, and some lie between.", "The hybrid's gaps of these glasses can miss those of real films by about 2 eV either way. Silica's is 9.9 eV against a measured 8.9 (Afanas'ev and Stesmans, 2000)."], "quench_ps": 14.7, "partly_crystallised": false, "density_g_cm3": 4.285, "optical_permittivity_zz": 3.35, "gap_ev": {"r2scan": 3.81, "hse06": 4.946, "dielectric_dependent_pbe0": 6.19, "dielectric_dependent_pbe0_with_vibrations": 5.913}, "cations": {"Ga": {"anions_around": 4.286, "median_bond_angstrom": 1.861}, "Nb": {"anions_around": 5.583, "median_bond_angstrom": 1.974}}, "largest_force_left_ev_angstrom": 0.026, "structure_from_learned_potential": {"lattice_angstrom": [[11.842, 0.0, 0.0], [0.0, 11.842, 0.0], [0.0, 0.0, 11.842]], "sites_fractional": [["O", 0.4266, 0.4047, 0.9957], ["O", 0.1236, 0.1798, 0.4211], ["O", 0.5881, 0.857, 0.9203], ["O", 0.1791, 0.7598, 0.2814], ["Ga", 0.5973, 0.1731, 0.2717], ["Ga", 0.5796, 0.953, 0.1765], ["Ga", 0.8877, 0.312, 0.2477], ["Ga", 0.021, 0.9257, 0.1467], ["O", 0.2029, 0.6992, 0.8656], ["O", 0.4917, 0.3314, 0.4559], ["O", 0.321, 0.7772, 0.05], ["Ga", 0.6337, 0.2821, 0.5101], ["O", 0.0346, 0.8719, 0.8986], ["O", 0.05, 0.9557, 0.3015], ["O", 0.9163, 0.0173, 0.0848], ["Nb", 0.5675, 0.1687, 0.7719], ["Ga", 0.0339, 0.7983, 0.3375], ["O", 0.0904, 0.1093, 0.9653], ["O", 0.4364, 0.0848, 0.7813], ["Ga", 0.31, 0.5016, 0.3048], ["O", 0.3153, 0.9839, 0.2591], ["Ga", 0.9883, 0.9744, 0.635], ["O", 0.3219, 0.1483, 0.0024], ["Ga", 0.7833, 0.0502, 0.444], ["O", 0.7036, 0.4151, 0.5254], ["O", 0.7504, 0.7569, 0.7969], ["Ga", 0.1852, 0.8382, 0.9463], ["O", 0.8575, 0.5995, 0.5397], ["O", 0.6033, 0.5547, 0.3804], ["O", 0.3814, 0.5026, 0.7937], ["O", 0.4454, 0.3046, 0.7849], ["O", 0.2948, 0.7136, 0.6543], ["O", 0.6874, 0.1717, 0.4107], ["Ga", 0.1809, 0.2146, 0.0294], ["O", 0.1603, 0.8999, 0.0912], ["O", 0.4234, 0.7644, 0.2592], ["O", 0.2334, 0.2219, 0.814], ["O", 0.9237, 0.8361, 0.6682], ["O", 0.2827, 0.345, 0.609], ["Ga", 0.61, 0.9127, 0.612], ["Nb", 0.5303, 0.414, 0.8773], ["Nb", 0.4045, 0.0009, 0.4189], ["O", 0.7222, 0.921, 0.5069], ["Nb", 0.2927, 0.8291, 0.201], ["O", 0.8576, 0.19, 0.9135], ["O", 0.1589, 0.4622, 0.7927], ["O", 0.6671, 0.0847, 0.1566], ["O", 0.4406, 0.7327, 0.864], ["Nb", 0.2129, 0.8014, 0.5573], ["O", 0.6635, 0.8302, 0.2076], ["Nb", 0.2804, 0.3639, 0.761], ["Ga", 0.342, 0.2925, 0.4788], ["Nb", 0.9511, 0.0679, 0.9054], ["O", 0.2135, 0.1823, 0.18], ["O", 0.3052, 0.8701, 0.4515], ["O", 0.3516, 0.1402, 0.4514], ["O", 0.4599, 0.2017, 0.1886], ["Ga", 0.4919, 0.6746, 0.3709], ["Ga", 0.4265, 0.8633, 0.9612], ["O", 0.9279, 0.0506, 0.5118], ["Nb", 0.7317, 0.8153, 0.352], ["Ga", 0.1605, 0.2616, 0.3009], ["O", 0.9338, 0.5187, 0.1597], ["Ga", 0.5, 0.344, 0.1243], ["O", 0.1388, 0.9221, 0.6195], ["O", 0.0428, 0.343, 0.2308], ["O", 0.5932, 0.7781, 0.4238], ["Nb", 0.0846, 0.4668, 0.1221], ["O", 0.4537, 0.9629, 0.0867], ["O", 0.8611, 0.7165, 0.982], ["O", 0.4834, 0.9711, 0.5464], ["Ga", 0.0956, 0.5858, 0.8579], ["Ga", 0.3534, 0.0949, 0.147], ["O", 0.6227, 0.3535, 0.0191], ["O", 0.0853, 0.7274, 0.4929], ["Ga", 0.5368, 0.4244, 0.3393], ["O", 0.834, 0.9437, 0.8841], ["O", 0.0641, 0.5897, 0.0107], ["O", 0.5299, 0.0223, 0.3173], ["Ga", 0.6842, 0.9728, 0.8778], ["Ga", 0.0162, 0.083, 0.3847], ["Nb", 0.5994, 0.7192, 0.8093], ["Ga", 0.3314, 0.6502, 0.7938], ["Ga", 0.7284, 0.2406, 0.9911], ["Ga", 0.306, 0.0883, 0.8605], ["O", 0.2633, 0.3623, 0.3643], ["O", 0.5956, 0.1908, 0.6225], ["O", 0.371, 0.5894, 0.4122], ["O", 0.4373, 0.4547, 0.2245], ["Ga", 0.9366, 0.6591, 0.0988], ["O", 0.9877, 0.0685, 0.7533], ["O", 0.1961, 0.5298, 0.207], ["Ga", 0.8233, 0.0857, 0.1894], ["O", 0.641, 0.1178, 0.9225], ["O", 0.9794, 0.6547, 0.7853], ["O", 0.1362, 0.3604, 0.0183], ["O", 0.6206, 0.3278, 0.2515], ["Ga", 0.9303, 0.7329, 0.5535], ["O", 0.7962, 0.9735, 0.3078], ["O", 0.5668, 0.7703, 0.6673], ["O", 0.9029, 0.1638, 0.3078], ["O", 0.8431, 0.4223, 0.3446], ["Nb", 0.9067, 0.7818, 0.8465], ["O", 0.6459, 0.3102, 0.8206], ["O", 0.8167, 0.2428, 0.1275], ["Nb", 0.7689, 0.5269, 0.4298], ["O", 0.2982, 0.9324, 0.8844], ["O", 0.9014, 0.8109, 0.4217], ["O", 0.7767, 0.6645, 0.331], ["O", 0.9669, 0.7795, 0.1902], ["O", 0.6466, 0.0093, 0.7309], ["O", 0.5986, 0.5607, 0.8392]]}, "structure_after_r2scan": {"lattice_angstrom": [[12.049, 0.372, 0.067], [0.372, 11.39, -0.215], [0.067, -0.215, 11.929]], "sites_fractional": [["O", 0.4349, 0.4478, 0.0131], ["O", 0.1194, 0.1824, 0.43], ["O", 0.5926, 0.8523, 0.9099], ["O", 0.187, 0.7751, 0.3142], ["Ga", 0.5975, 0.1868, 0.2752], ["Ga", 0.596, 0.9684, 0.1576], ["Ga", 0.8902, 0.3278, 0.251], ["Ga", 0.0169, 0.9138, 0.1492], ["O", 0.2131, 0.6935, 0.872], ["O", 0.4878, 0.3273, 0.45], ["O", 0.3424, 0.786, 0.048], ["Ga", 0.6211, 0.2826, 0.5219], ["O", 0.0329, 0.8691, 0.8992], ["O", 0.0382, 0.9541, 0.3007], ["O", 0.9178, 0.0124, 0.0836], ["Nb", 0.5647, 0.1674, 0.7797], ["Ga", 0.0297, 0.7906, 0.3388], ["O", 0.089, 0.1037, 0.9716], ["O", 0.4513, 0.0645, 0.8008], ["Ga", 0.2929, 0.5127, 0.3207], ["O", 0.3412, 0.9669, 0.245], ["Ga", 0.0013, 0.9646, 0.6249], ["O", 0.3194, 0.1514, 0.0045], ["Ga", 0.7885, 0.0529, 0.4434], ["O", 0.6892, 0.4172, 0.5369], ["O", 0.7556, 0.7508, 0.7867], ["Ga", 0.1837, 0.8413, 0.9448], ["O", 0.8368, 0.6067, 0.5513], ["O", 0.5728, 0.5737, 0.4193], ["O", 0.3873, 0.5007, 0.7873], ["O", 0.4352, 0.2929, 0.8258], ["O", 0.2727, 0.7073, 0.6415], ["O", 0.6861, 0.1777, 0.415], ["Ga", 0.1761, 0.1998, 0.047], ["O", 0.156, 0.8709, 0.0971], ["O", 0.4116, 0.7208, 0.2479], ["O", 0.2362, 0.2081, 0.7948], ["O", 0.9342, 0.8291, 0.6642], ["O", 0.3016, 0.3378, 0.6088], ["Ga", 0.6149, 0.9165, 0.6079], ["Nb", 0.5243, 0.4251, 0.8848], ["Nb", 0.4329, 0.9827, 0.413], ["O", 0.7191, 0.9235, 0.4965], ["Nb", 0.2961, 0.8176, 0.1998], ["O", 0.8552, 0.1836, 0.9203], ["O", 0.1662, 0.4524, 0.7986], ["O", 0.6785, 0.1044, 0.1494], ["O", 0.4419, 0.7474, 0.8316], ["Nb", 0.2201, 0.7647, 0.5089], ["O", 0.675, 0.8351, 0.1924], ["Nb", 0.2886, 0.3529, 0.7601], ["Ga", 0.3451, 0.281, 0.4718], ["Nb", 0.9576, 0.0591, 0.9029], ["O", 0.2202, 0.1702, 0.1919], ["O", 0.3505, 0.8446, 0.4497], ["O", 0.3537, 0.1258, 0.4286], ["O", 0.4629, 0.2161, 0.1876], ["Ga", 0.4637, 0.6983, 0.3918], ["Ga", 0.4311, 0.8687, 0.9527], ["O", 0.926, 0.0514, 0.5139], ["Nb", 0.7202, 0.8248, 0.3432], ["Ga", 0.1611, 0.2596, 0.3117], ["O", 0.9253, 0.5088, 0.153], ["Ga", 0.4993, 0.3645, 0.1321], ["O", 0.1355, 0.9025, 0.5565], ["O", 0.0449, 0.344, 0.2383], ["O", 0.5628, 0.8204, 0.3951], ["Nb", 0.0842, 0.4667, 0.1307], ["O", 0.4756, 0.9816, 0.067], ["O", 0.8588, 0.7216, 0.9782], ["O", 0.4931, 0.9938, 0.5504], ["Ga", 0.1075, 0.5836, 0.8692], ["Ga", 0.3699, 0.099, 0.1442], ["O", 0.616, 0.3488, 0.0194], ["O", 0.0774, 0.6927, 0.4767], ["Ga", 0.5281, 0.4398, 0.3528], ["O", 0.836, 0.944, 0.8788], ["O", 0.0639, 0.5891, 0.0179], ["O", 0.544, 0.0318, 0.3037], ["Ga", 0.6876, 0.9671, 0.8727], ["Ga", 0.015, 0.0875, 0.3907], ["Nb", 0.6042, 0.7192, 0.7924], ["Ga", 0.3329, 0.656, 0.7766], ["Ga", 0.7279, 0.2301, 0.0096], ["Ga", 0.3129, 0.0877, 0.8607], ["O", 0.2577, 0.3653, 0.3724], ["O", 0.5691, 0.1978, 0.6297], ["O", 0.3317, 0.6172, 0.4315], ["O", 0.4243, 0.469, 0.2457], ["Ga", 0.9257, 0.6542, 0.0931], ["O", 0.0, 0.0564, 0.7522], ["O", 0.1819, 0.5403, 0.2219], ["Ga", 0.8317, 0.0935, 0.1937], ["O", 0.644, 0.1179, 0.9232], ["O", 0.9905, 0.643, 0.7912], ["O", 0.1469, 0.3559, 0.0295], ["O", 0.6174, 0.3473, 0.2548], ["Ga", 0.9319, 0.7247, 0.543], ["O", 0.7952, 0.9779, 0.3029], ["O", 0.5824, 0.7653, 0.6461], ["O", 0.9036, 0.1734, 0.3132], ["O", 0.8349, 0.4331, 0.3586], ["Nb", 0.9058, 0.7762, 0.8406], ["O", 0.6342, 0.3163, 0.8139], ["O", 0.8245, 0.2538, 0.133], ["Nb", 0.7481, 0.5333, 0.4488], ["O", 0.2925, 0.9329, 0.8884], ["O", 0.8928, 0.8011, 0.414], ["O", 0.7453, 0.6636, 0.3404], ["O", 0.9695, 0.7664, 0.1924], ["O", 0.6585, 0.0096, 0.7267], ["O", 0.5997, 0.5631, 0.8364]]}, "run_times": ["r²SCAN and HSE06 on the channel's crystal in our DFT code (8 atoms): 26 s on 16 vCPUs (Intel Xeon).", "melt, quench and vibrations of the glass with PET-MAD, 6 runs (112 atoms): 2,828 to 3,188 s each on 4 vCPUs (AMD EPYC).", "r²SCAN relaxation of the glass in our DFT code, 6 runs (112 atoms): 239 to 652 s each on 16 vCPUs (AMD EPYC).", "levels of the glass in our DFT code, once with HSE06 and twice with dielectric-dependent PBE0, 6 runs (112 atoms): 345 to 724 s each on 16 vCPUs (AMD EPYC, Intel Xeon).", "melt and quench of the insulator on the channel with PET-MAD, 10 runs (227 atoms): 725 to 1,385 s each on 16 vCPUs (AMD EPYC, Intel Xeon).", "r²SCAN relaxation of the stack in our DFT code, 10 runs (227 atoms): 119 to 285 s each on 16 vCPUs (AMD EPYC, Intel Xeon)."]}